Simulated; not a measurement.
{"formula": "Cs3NdDy2Te6", "space_group": "C2/m", "property": "relaxed structure and formation energy", "method": {"name": "r²SCAN+rVV10", "program": "our DFT code"}, "notes": ["A learned potential took the relaxation's first steps, and DFT finished it. No distortion of lower symmetry was looked for, except any that an order of spins or orbitals brings, so the crystal may be unstable against one.", "The values with spin–orbit coupling rest on a further run, with no atom moved. All the others leave it out. In our tests on six compounds, our DFT code and VASP differed by 0.01 eV per atom on average in the coupling's effect on the formation energy.", "The hull is built from a list of measured and predicted phases of these elements, in the same method. Most of those were relaxed by a learned potential and then loosely by DFT, which in a few left the potential's cell as it was.", "A label such as Cs1 counts that element's sites, in the structure's order.", "The formation energy is relative to bcc Cs, double hcp Nd, hcp Dy (taken without spin, though weak 5d moments would lower that metal by about 20 meV per atom in r²SCAN with 4f frozen) and trigonal Te.", "Our list of phases has no other structure of this formula, so none was compared.", "Nd and Dy are calculated as trivalent, with their 4f electrons held in the core, so those moments and levels are left out. Their PAW files are pslibrary's, regenerated with an added f projector that was set by agreement with VASP.", "Holding 4f in the core leaves false steps in formation energy from one lanthanide to the next. The energy above the hull mostly cancels these steps. A frozen 4f shell overstates the lanthanides' contraction. In our r²SCAN tests against measured cells, insulators' volumes were typically 2% too large with Pr or Nd and 1 to 2% too small with Dy to Tm, against 0.5% too large with Y, La or Lu.", "The gap in r²SCAN+rVV10 is typically 20 to 30% too narrow, by our tests.", "With spin–orbit coupling a gap in r²SCAN+rVV10 is usually too narrow, so it needn't be nearer the real one than the gap without.", "Its values with spin–orbit coupling are our DFT code's without it, plus the changes that VASP finds in r²SCAN, since our DFT code can't add it with our PAW files that hold 4f electrons in the core."], "structure": {"cell": {"a": 7.854, "b": 13.604, "c": 9.243, "beta": 106.46}, "sites": [["Cs", "2a", 0, 0, 0], ["Cs", "4g", 0, 0.3363, 0], ["Nd", "2d", 0, 0.5, 0.5], ["Dy", "4h", 0, 0.167, 0.5], ["Te", "4i", 0.2228, 0, 0.6922], ["Te", "8j", 0.2352, 0.3294, 0.6936]], "relaxed_in": "r²SCAN+rVV10", "before_relaxation": {"source": "a calculated one from the Alexandria database", "space_group": "C2/m", "cell": {"a": 7.961, "b": 13.788, "c": 9.317, "beta": 106.56}, "sites": [["Cs", "2a", 0, 0, 0], ["Cs", "4g", 0, 0.3353, 0], ["Nd", "2d", 0, 0.5, 0.5], ["Dy", "4h", 0, 0.1669, 0.5], ["Te", "4i", 0.2228, 0, 0.6907], ["Te", "8j", 0.2343, 0.3296, 0.6915]]}}, "values": {"formation_energy_eV_per_atom": -1.668, "energy_above_hull_meV_per_atom": 3, "band_gap_eV": 1.5, "gap_is_direct": false, "least_direct_gap_eV": 2.06, "density_g_per_cm3": 5.73, "volume_Å3_per_atom": 39.46, "magnetic_order_without_4f_moments": "none", "formation_energy_with_spin_orbit_eV_per_atom": -1.654, "band_gap_with_spin_orbit_eV": 1.21, "least_direct_gap_with_spin_orbit_eV": 1.94, "dimensions_of_bonding": 3, "is_polar": false, "nearest_neighbours_Å": {"Dy–Te": 3.1, "Nd–Te": 3.18, "Cs–Te": 3.74}, "neighbours": {"Cs1": "6 Te (2 at 3.74 and 4 at 3.79 Å)", "Cs2": "6 Te (2 at 3.75, 2 at 3.78 and 2 at 3.80 Å)", "Nd": "6 Te at 3.18 Å [NdTe₆ octahedron, angles 86 to 94°]", "Dy": "6 Te at 3.10 Å [DyTe₆ octahedron, angles 86 to 93°]", "Te1": "2 Dy at 3.10 Å, 1 Nd at 3.18 Å and 3 Cs (1 at 3.74 and 2 at 3.78 Å)", "Te2": "2 Dy at 3.10 Å, 1 Nd at 3.18 Å and 3 Cs (1 at 3.75, 1 at 3.79 and 1 at 3.80 Å)"}, "lowest_mixture_of_other_formulas": [{"formula": "CsDyTe2", "space_group": "P6_3/mmc", "share_of_atoms": 0.667, "formation_energy_eV_per_atom": -1.663, "structure_is_by_analogy": true}, {"formula": "CsNdTe2", "space_group": "R-3m", "share_of_atoms": 0.333, "formation_energy_eV_per_atom": -1.686, "structure_is_from": "the Materials Project"}], "energy_above_that_mixture_meV_per_atom": 3}, "notes_on_the_results": {"notes": ["Through its 6 Te, Nd shares edges with 6 Dy. Through its 6 Te, Dy shares edges with 3 Nd and 3 Dy. That count leaves out Cs.", "No moments survive from a start with parallel spins.", "The band gap is indirect, from Γ to the zone-boundary point k = (0, 1, 0). The least direct gap lies at a point near k = (0.51, 0.31, −0.45). Here k is in the reciprocal axes of the conventional cell.", "In VASP's r²SCAN, the gap with spin–orbit coupling is 1.25 eV, against 1.55 eV without it. Its band edges weren't searched for again with spin–orbit coupling, so its gap with that may be too wide."], "on_the_method": {"known_error": "On compounds with a large volume per atom in our tests, it missed measured formation enthalpies by 0.06 eV per atom and volumes by 1.7% on average. Its competing phases and elements may have used any of our builds. Put on one zero, their energies agreed within 0.13 meV per atom in nine of ten, but about one magnetic run in fifty ended in another state."}}, "run_times": {"relaxation_and_ground_state": ["The learned potential PET-OMat, first guess at the structure, which DFT may not use (12 atoms): 5 s on 4 vCPUs (AMD EPYC).", "Our DFT code, r²SCAN+rVV10 single point (12 atoms, 3×3×3 k-mesh, spin-polarised): 52 s on 4 vCPUs (Intel Xeon).", "Our DFT code, r²SCAN+rVV10 relaxation, 2 runs (12 atoms): 7 s (100 k-points, 2 steps) and 22 s (3×3×3 k-mesh, 6 steps) on 16 vCPUs.", "Our DFT code, r²SCAN+rVV10 single point with band energies, 3 runs (12 atoms, 3×3×3 k-mesh): from 13 s (bands at 65 k-points) to 20 s (bands at 56 k-points) on 16 vCPUs (Intel Xeon), summing to 49 s."]}}